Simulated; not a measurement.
{"formula": "Sc2W3O12", "space_group": "Pbcn", "property": "relaxed structure and formation energy", "method": {"name": "r²SCAN", "program": "dft", "known_error": "On oxides and halides in our tests, it missed measured formation enthalpies by 0.07 eV per atom and volumes by 1% on average. Its competing phases and elements may have used one too. Put on one zero, their energies agreed within 0.13 meV per atom in nine of ten, but about one magnetic run in fifty ended in another state."}, "notes": ["A learned potential took the relaxation's first steps, and DFT finished it. No distortion of lower symmetry was looked for, except any that an order of spins or orbitals brings, so the crystal may be unstable against one.", "The values with spin–orbit coupling rest on a further run, with no atom moved. All the others leave it out.", "The hull is built from a list of measured and predicted phases of these elements, in the same method. Most of those were relaxed by a learned potential and then loosely by DFT, which in a few left the potential's cell as it was.", "In our tests the cohesive energies of 22 transition metals missed by 0.4 eV per atom on average, and a compound carries its elements' errors in proportion.", "A label such as W1 counts that element's sites, in the structure's order.", "The formation energy is relative to hcp Sc (ferromagnetic in r²SCAN, unlike the real metal; the moments lower that metal by about 40 meV per Sc atom), bcc W and O₂ molecules.", "In a wide-gap oxide of Ti, V, Nb, Ta, Mo or W, the gap in r²SCAN is typically 0 to 15% below the measured edge of absorption, by our tests."], "structure": {"cell": {"a": 13.365, "b": 9.621, "c": 9.718}, "sites": [["Sc", "8d", 0.119, 0.2493, 0.0342], ["W", "4c", 0, 0.9755, 0.25], ["W", "8d", 0.1444, 0.3959, 0.3809], ["O", "8d", 0.0275, 0.3216, 0.4247], ["O", "8d", 0.0604, 0.1301, 0.8742], ["O", "8d", 0.0904, 0.0828, 0.1689], ["O", "8d", 0.1397, 0.4219, 0.9081], ["O", "8d", 0.1692, 0.3634, 0.2044], ["O", "8d", 0.2392, 0.3212, 0.4853]], "relaxed_in": "r²SCAN", "before_relaxation": {"source": "a measured one from the Crystallography Open Database", "space_group": "Pbcn", "cell": {"a": 13.326, "b": 9.581, "c": 9.671}, "sites": [["Sc", "8d", 0.1191, 0.2489, 0.0326], ["W", "4c", 0, 0.9732, 0.25], ["W", "8d", 0.1441, 0.3945, 0.3835], ["O", "8d", 0.025, 0.3251, 0.4316], ["O", "8d", 0.0655, 0.134, 0.8648], ["O", "8d", 0.0942, 0.0804, 0.1668], ["O", "8d", 0.1366, 0.4232, 0.9092], ["O", "8d", 0.1605, 0.3544, 0.203], ["O", "8d", 0.236, 0.3186, 0.4902]]}}, "values": {"formation_energy_eV_per_atom": -2.795, "energy_above_hull_meV_per_atom": 0, "cohesive_energy_eV_per_atom": 6.68, "band_gap_eV": 4.61, "gap_is_direct": false, "least_direct_gap_eV": 4.7, "density_g_per_cm3": 4.43, "volume_Å3_per_atom": 18.38, "magnetic_order": "none", "formation_energy_with_spin_orbit_eV_per_atom": -2.786, "band_gap_with_spin_orbit_eV": 4.6, "least_direct_gap_with_spin_orbit_eV": 4.69, "dimensions_of_bonding": 3, "is_polar": false, "nearest_neighbours_Å": {"W–O": 1.77, "Sc–O": 2.07}, "neighbours": {"Sc": "6 O at 2.07 to 2.12 Å [ScO₆ octahedron]", "W1 and W2": "4 O at 1.77 Å [WO₄ tetrahedron]", "O1, O2, O3, O4, O5 and O6": "1 W at 1.77 Å and 1 Sc at 2.07 to 2.12 Å (W–O–Sc 143 to 174°)"}, "shortest_distances_of_other_pairs_Å": {"Sc–W": 3.67}, "lowest_mixture_of_other_formulas": [{"formula": "Sc2WO6", "space_group": "P321", "share_of_atoms": 0.529, "formation_energy_eV_per_atom": -3.208, "structure_is_by_analogy": true}, {"formula": "WO3", "space_group": "Pbcn", "share_of_atoms": 0.471, "formation_energy_eV_per_atom": -2.313, "structure_is_from": "the Materials Project"}], "energy_above_that_mixture_meV_per_atom": -8}, "measured": ["Measured at 300 K: a = 13.326 Å, b = 9.581 Å and c = 9.671 Å (Zhou et al., Chemistry of Materials, 2008; COD 4001188). The relaxed volume is 1.2% larger. In the measured cell, the relaxed fractional coordinates put every atom within 0.15 Å of its measured place.", "Measured: density 4.49 g/cm³.", "Measured: density 4440 kg/m³.", "Measured: formation enthalpy -4657 kJ/mol.", "Measured: volume 18.17 Å³/atom (250 K, diffraction).", "Measured: volume 17.89 Å³/atom (diffraction).", "Measured: volume 18.18 Å³/atom (200 K, diffraction)."], "notes_on_the_results": {"notes": ["Through its 6 O, Sc shares corners with 6 W. Through its 4 O, each W shares corners with 4 Sc.", "Another structure of this formula, one from the Materials Project in space group P2/c, lies 23 meV per atom above the crystal.", "The relaxed crystal is itself among the listed phases, one from the Materials Project, and the Materials Project or the COD lists a sample in its space group.", "No moments survive from a start with parallel spins.", "The band gap is indirect, from Γ to the zone-boundary point k = (0, 0.5, 0). The least direct gap lies at the zone-boundary point k = (0, 0.5, 0). Here k is in the reciprocal axes of the conventional cell."]}, "run_times": {"relaxation_and_ground_state": ["The learned potential PET-MAD, first guess at the structure, which DFT may not use (68 atoms): 22 s on 4 vCPUs (AMD EPYC).", "r²SCAN single point, 2 runs (68 atoms): 22 s (36 k-points) and 28 s (8 k-points, spin-polarised) on 16 vCPUs (AMD EPYC).", "r²SCAN single point (68 atoms, 4 k-points): 33 s on 4 vCPUs (AMD EPYC).", "r²SCAN relaxation (68 atoms, 8 k-points, 5 steps): 26 s on 16 vCPUs (AMD EPYC).", "r²SCAN single point with band energies, 2 runs (68 atoms, 8 k-points): 33 s (bands at 25 k-points) and 57 s (bands at 53 k-points) on 16 vCPUs (AMD EPYC).", "r²SCAN+SOC single point with band energies, 2 runs (68 atoms, 4 k-points, bands at 11 k-points): 82 to 87 s each on 16 vCPUs (AMD EPYC).", "Together these used 93 vCPU-minutes."]}}